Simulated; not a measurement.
{"formula": "Ba3ThSe7", "space_group": "Imm2", "property": "the gap in a hybrid made for molecules, with unscreened exchange at long range", "method": {"name": "a long-range corrected hybrid, starting from the crystal as relaxed in r²SCAN+rVV10", "program": "dft", "settings": {"hybrid": "CAM-B3LYP"}, "run_in": "CAM-B3LYP", "as_run": ["The DFT code calculated the crystal as relaxed in r²SCAN+rVV10, with no atom moved, in CAM-B3LYP, which has 19% exact exchange at short range and 65% at long range, with parameters fitted to molecules."], "in_general": "CAM-B3LYP (Yanai et al., 2004) and LC-ωPBE (Vydrov and Scuseria, 2006) lack a crystal's screening. Spin–orbit coupling and zero-point motion are left out. Allowing for those, in our tests CAM-B3LYP's gaps were 1 to 3 eV too wide in semiconductors and main-group oxides, and LC-ωPBE's 4 to 5, reaching 5 and 7 with partly filled d shells. CAM-B3LYP was within about 1 eV in alkali halides and alkaline-earth fluorides. The DFT code gives the levels and the moments. Our own scripts find the band edges, taking levels between the k-mesh's points from a like hybrid of shorter range."}, "notes": ["The DFT code calculated the crystal as relaxed in r²SCAN+rVV10, with no atom moved, in CAM-B3LYP, which has 19% exact exchange at short range and 65% at long range, with parameters fitted to molecules."], "structure": {"cell": {"a": 5.825, "b": 12.484, "c": 9.534}, "sites": [["Ba", "2a", 0, 0, 0], ["Ba", "4d", 0, 0.2605, 0.2917], ["Th", "2b", 0, 0.5, 0.9072], ["Se", "2a", 0, 0, 0.3493], ["Se", "4c", 0.2955, 0, 0.699], ["Se", "4d", 0, 0.2664, 0.9479], ["Se", "4d", 0, 0.4046, 0.6113]], "relaxed_in": "r²SCAN+rVV10", "starting_structure": "a calculated one from the Materials Project"}, "values": {"band_gap_by_CAM-B3LYP_in_eV": 4.53}, "notes_on_the_results": {"notes": ["Band gap (CAM-B3LYP): 4.53 eV, indirect, from a point near k = (0.51, 0, 0) to the zone-boundary point k = (0.5, 0.5, 0). At their nearest, the two edges' k-points lie 0.25 Å⁻¹ apart. The least direct gap is 4.55 eV, at a point near k = (0.51, 0, 0). r²SCAN+rVV10's own gap is 1.18 eV, and its least direct gap is 1.19 eV. Here k is in the reciprocal axes of the conventional cell."]}, "run_times": {"this_calculation": ["CAM-B3LYP single point (11 atoms, 45 k-points): 1.8 min on 16 vCPUs (AMD EPYC).", "The DFT code, double-range-separated hybrid single point with band energies (11 atoms, 45 k-points, bands at 8 k-points): 2.6 min on 16 vCPUs (AMD EPYC).", "Together these used 70 vCPU-minutes."]}}